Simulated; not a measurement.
{"formula": "SrLaCuAlO5", "space_group": "Pbcm", "property": "altermagnetism and spin splitting", "method": {"name": "r²SCAN+U (U = 3 eV on Cu)", "program": "dft", "known_error": "Its classing of a given order agreed with a second analysis for all 137 antiferromagnets in our tests, so it is as sure as the calculated order and structure."}, "notes": ["The remaining notes are on the crystal's structure and ground state.", "In our tests on ten oxides and oxychlorides of divalent Cu, the gap in r²SCAN with a U missed measured ones by 0.4 eV on average, and was from 1.0 too narrow to 0.4 too wide.", "r²SCAN+U can choose the wrong magnetic order, or give one to a crystal that really has none."], "values": {"is_altermagnet": false, "largest_spin_moment_within_a_sphere_μB": 0.59, "best_other_order_less_best_altermagnet_meV_per_magnetic_atom": -65}, "structure": {"cell": {"a": 7.928, "b": 11.064, "c": 5.446}, "sites": [["Sr", "4d", 0.2591, 0.0959, 0.25], ["La", "4d", 0.1912, 0.6342, 0.25], ["Cu", "4d", 0.0233, 0.3737, 0.25], ["Al", "4d", 0.4942, 0.3412, 0.25], ["O", "4a", 0, 0, 0], ["O", "4c", 0.0303, 0.25, 0], ["O", "4c", 0.4366, 0.25, 0], ["O", "4d", 0.285, 0.8558, 0.25], ["O", "4d", 0.3769, 0.4737, 0.25]], "relaxed_in": "r²SCAN+U (U = 3 eV on Cu)", "starting_structure": "a calculated one from the Materials Project"}, "ground_state": {"method": "r²SCAN+U", "program": "dft", "energy_above_hull_meV_per_atom": 32, "magnetic_order": "antiferromagnetic"}, "notes_on_the_results": {"notes": ["In the calculated order, spins are opposed in all of the Cu–Cu pairs at 3.86 Å and in all at 3.92 Å. The real crystal's pattern can be another.", "It isn't an altermagnet, since an inversion takes one spin's atoms to the other's, which makes the two spins' bands the same at every k-point. Of the orders that were searched, the best altermagnet lies 65 meV per Cu higher. That compares the best order of each sort on the structure and k-points of the search's rougher runs, and so leaves out what each gains by relaxing."]}}